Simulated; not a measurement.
{"formula": "La3Pd4Zn4", "space_group": "Immm", "property": "surface energy and work function", "of": {"face": "(1 0 0)", "termination": "La3Pd4Zn4, with La3Pd4Zn4 at 2.10 Å beneath it as cut"}, "method": {"name": "r²SCAN on a slab", "program": "dft", "known_error": "In our r²SCAN tests, work functions were 0.2 eV too low on average and up to 0.7 (37 faces of 16 crystals), and five elements' mean surface energies within 21% of measurement; compounds' are untested."}, "notes": ["The surface stress is rough: in our test on one face of a metal, it went from 0.8 to 1.9 N/m with the mesh and the thickness.", "The cut breaks 14.9 La–Pd (3.05 to 3.18 Å), 14.9 La–Zn (3.18 to 3.55 Å), 7.5 Pd–Zn (2.60 Å) and 3.7 Zn–Zn (3.19 Å) bonds per nm², for the two new faces together.", "The slab is bare and stoichiometric. A learned potential (PET-OMat) chose its cut and starting positions, from which r²SCAN relaxed it. A reconstruction may have been missed, and no other thickness was tried."], "structure": {"cell": {"a": 4.198, "b": 7.426, "c": 14.443}, "sites": [["La", "2a", 0, 0, 0], ["La", "4j", 0.5, 0, 0.3697], ["Pd", "4h", 0, 0.1981, 0.5], ["Pd", "4i", 0, 0, 0.2162], ["Zn", "8l", 0, 0.3103, 0.3272]], "relaxed_in": "r²SCAN", "starting_structure": "a calculated one from the Materials Project", "slab": {"atoms": 55, "thickness_A": 10.5, "surface_cell": {"a": 7.43, "b": 14.44, "gamma": 90.0}}}, "values": {"surface_energy_J_per_m2": 1.18, "work_function_eV": 3.47, "tensile_surface_stress_averaged_over_directions_N_per_m": 0.8, "outer_atoms_move_out_from_slab_middle_A": {"La": {"least": -0.32, "greatest": -0.09}, "Pd": -0.11, "Zn": -0.02}}, "ground_state": {"method": "r²SCAN", "program": "dft", "energy_above_hull_meV_per_atom": 0, "magnetic_order": "none"}, "run_times": {"this_property": ["The learned potential PET-OMat, first guess at the structure, which DFT may not use (11 atoms): 7 s on 4 vCPUs (AMD EPYC).", "The learned potential PET-OMat, screening and relaxations of candidate slabs, 4 runs (at most 112 atoms): from 29 s (1 face) to 5.0 min (13 faces) on 16 vCPUs, summing to 7.2 min.", "r²SCAN relaxation in a fixed cell, 4 runs (cell with vacuum): from 17 s (22 atoms, 45 k-points, 5 steps) to 70 s (55 atoms, 15 k-points, 6 steps) on 16 vCPUs (AMD EPYC), summing to 2.8 min.", "r²SCAN single point, 7 runs: from 31 s (22 atoms, 104 k-points, cell with vacuum) to 81 s (11 atoms, 992 k-points) on 16 vCPUs (AMD EPYC), summing to 6.4 min.", "Together these used 4.4 vCPU-hours.", "These runs were for 4 cuts of its faces together."]}}